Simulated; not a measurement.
{"formula": "CeCo2P2", "space_group": "I4/mmm", "property": "optical response and colour of a metal", "method": {"name": "r²SCAN", "program": "dft", "known_error": "In our tests on 21 metals, its reflectance near 633 nm missed the measured one by 4 percentage points in the median, but by 19 to 28 in copper, TiN and AuAl₂, and in an earlier test by 38 in VN."}, "notes": ["The spectrum is that of independent particles, without local fields or spin–orbit coupling. The free electrons' damping isn't calculated, but taken as 0.1 eV. The transitions between bands are smeared by 0.1 eV, and their lifetimes, which would smooth peaks and dips, are left out.", "A reflectance is a flat surface's at normal incidence, and the colour is that of its mirror reflection in daylight. They and ε are means over polarisations. The film is free-standing and has that mean ε, and the sunlight is AM1.5G. The sphere is far smaller than the wavelength, and a value for a range is a mean over photon energy.", "The remaining notes are on the crystal's structure and ground state.", "r²SCAN leaves the 4f electron of trivalent Ce at the Fermi level, which can make an insulator a metal. A partly filled 4f shell has several states in r²SCAN, and a calculation can end in one that is up to 0.1 eV per atom above the lowest.", "r²SCAN can give a metal moments that are too large, or that the real one lacks, and can choose the wrong order."], "caution": "Some of these results are doubtful; see the notes after them.", "values": {"unscreened_plasma_energy_of_free_electrons_eV": null, "polarisation_of_plasmon_and_onset": "none, as they are those of the mean ε", "lowest_plasmon_eV": null, "interband_onset_eV": null, "reflectance_percent": {"450 nm": 45, "550 nm": 56, "633 nm": 55, "650 nm": 54}, "permittivity_at_633_nm": {"ε1": 6.3, "ε2": 25}, "interband_ε2": {"0.5 eV": 23, "0.75 eV": 32, "1 eV": 40, "1.25 eV": 36, "1.5 eV": 28, "2 eV": 26, "3 eV": 13, "5 eV": 9.7}, "colour_CIELAB": {"L*": 79, "a*": -2, "b*": 9, "C*": 9}, "sunlight_absorbed_by_an_opaque_piece_percent": 46, "daylight_through_a_10_nm_film_percent": 21, "width_of_hyperbolic_range_eV": 0.0, "absorption_of_a_small_sphere_in_water_um2_per_um3": {"400 to 700 nm": 15, "700 to 1350 nm": 3.6}, "mean_interband_ε2_from_800_to_2500_nm": 33}, "structure": {"cell": {"a": 3.901, "c": 9.407}, "sites": [["Ce", "2a", 0, 0, 0], ["Co", "4d", 0, 0.5, 0.25], ["P", "4e", 0, 0, 0.3693]], "relaxed_in": "r²SCAN", "starting_structure": "a calculated one from the Materials Project"}, "ground_state": {"method": "r²SCAN", "program": "dft", "energy_above_hull_meV_per_atom": 0, "magnetic_order": "antiferromagnetic"}, "notes_on_the_results": {"notes": ["In this method it is a semimetal, whose few free carriers depend on how the Fermi level is smeared. Their plasma energy comes out about 0.6 eV (0.6 across c and 0.7 along c), which is too rough to count as a value, and the plasmon gets none either.", "Up to 8 eV, the mean ε₂ of the transitions between bands has local peaks of 40 at 1.0 eV and 12 at 5.7 eV. It is already over 1 at 0.3 eV, the lowest energy that is looked at, so no onset is given.", "At 633 nm, depending on the polarisation, it reflects 54% across c and 57% along c, a contrast of 3 points.", "The absorption of a small sphere of it in water has no strong, clear peak between 0.5 and 5 eV, but rises to 36 μm² per μm³ by 5 eV. The sphere's plasmon needs ε₁ near −3.5 and a small ε₂.", "From 5.76 eV to 6.16 eV, ε₁ is negative for one polarisation and positive for another, and that is the widest of several such stretches. But to count as hyperbolic it has to be larger in size than ε₂ in both, and no such range is 0.05 eV wide. Within that stretch it comes nearest at 5.88 eV, where ε is 2.7 + 10i across c and −1.0 + 12i along c.", "These are the figures of the magnetic order that is given, and can change much with that order. The plasma energy and colour can be far off if the moments are false. Correlation, which makes the electrons of a narrow f band heavier, is left out, so the real plasma energies are probably lower. Its magnetic order, with its orbitals, has less symmetry than the structure, and so adds to any difference between polarisations. Domains, or warmth, would average that part out. r²SCAN misplaces the f levels of Ce, so the transitions from or to them are unreliable.", "The remaining notes are on the crystal's structure and ground state.", "The ground state's bands, in r²SCAN, touch or overlap only slightly, and that functional can close a real gap."]}, "run_times": {"this_property": ["r²SCAN single point with independent-particle optics (10 atoms, 600 k-points, 89 empty bands, spin-polarised): 23 min on 16 vCPUs (AMD EPYC)."]}}